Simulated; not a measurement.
{"formula": "NaNdFeWO6", "space_group": "P2_1", "property": "orbital make-up of the electronic states", "method": {"name": "r²SCAN+U (U = 2.5 eV on Fe and 3 eV on W), with Löwdin's projections of the states", "program": "our DFT code", "known_error": "In our tests on eleven compounds of Cr to Ni, VASP's U, which acts on other orbitals than our DFT code's, gave the d states 1 to 9 points more of the valence edge, in one made the lowest empty state another band's, and moved the d states' centre up by up to 0.4 eV and the anion's p down by up to 0.6 in the five where those were compared, while another choice of orbitals often changes a share by 10 to 60% of itself."}, "notes": ["Our DFT code projects the states on free atoms' orbitals, made orthogonal by Löwdin's method, and our own script averages over energy, so counts and shares are approximate.", "A shell's centre is the mean energy of the middle 80% of its filled states, over all its element's atoms, and its marks are the means around their 10% and 90% points. Its count includes its share of the bonds, so a formally empty shell has one too.", "What a shell has below the lowest energy that is counted, as in the 2s bands of N, O and F, is left out, so its count can be short.", "Energies are from the valence-band top, and states are counted down to −12 eV. A shell may have gaps between its marks, so its centre is a mean and needn't be a level. Weight in a distant band can pull a mark far out, and the centre too.", "The U lowers the filled states of the shell that it acts on and raises the empty ones, so these figures depend on its size.", "The shares of the highest filled and the lowest empty state are means over any states that are degenerate with them. Those within 0.3 eV can differ, since a flatter band nearby can outweigh that state.", "The rest of the states lies in shells that aren't named, such as most elements' outer s, or in no orbital, as between the atoms. Most metals' empty p shells aren't projected on, so their neighbours' counts and shares take in part of that weight.", "The d shell of Nd is wide enough to take in part of the neighbours' states, so its weight in the filled states can be too high.", "These states are calculated without spin–orbit coupling, which would split W 5d.", "The remaining notes are on the crystal's structure and ground state.", "Nd is calculated as trivalent, with its 4f electrons held in the core, so their moment and levels are left out. Its PAW file is pslibrary's, regenerated with an added f projector that was set by agreement with VASP.", "The ground state's band edges weren't searched for again with spin–orbit coupling, so its gap with that may be too wide. VASP's runs for spin–orbit coupling didn't start from the ground state's filling of the orbitals, and with a U they may have ended in others.", "In our tests on oxides, the gap in r²SCAN with a U missed measured ones by 0.5 eV on average, and was about as often too wide as too narrow.", "With spin–orbit coupling a gap in r²SCAN+U is usually too narrow, so it needn't be nearer the real one than the gap without.", "The ground state's values with spin–orbit coupling are our DFT code's without it, plus the changes that VASP finds in r²SCAN+U, since our DFT code can't add it with our PAW files that hold 4f electrons in the core.", "r²SCAN+U can choose the wrong magnetic order, or give one to a crystal that really has none."], "caution": "The crystal's structure or ground state is in some doubt; see the notes after the results.", "structure": {"cell": {"a": 5.519, "b": 5.634, "c": 7.791, "beta": 89.96}, "sites": [["Na", "2a", 0.2443, 0, 0.5005], ["Nd", "2a", 0.2613, 0.0851, 0.0003], ["Fe", "2a", 0.2495, 0.5385, 0.254], ["W", "2a", 0.2453, 0.5333, 0.7325], ["O", "2a", 0.0355, 0.215, 0.2804], ["O", "2a", 0.0741, 0.2455, 0.7169], ["O", "2a", 0.1616, 0.5104, 0.9974], ["O", "2a", 0.3342, 0.56, 0.5079], ["O", "2a", 0.4448, 0.8009, 0.8063], ["O", "2a", 0.4781, 0.8355, 0.1939]], "relaxed_in": "r²SCAN+U (U = 2.5 eV on Fe and 3 eV on W)", "starting_structure": "a calculated one from the Materials Project"}, "values": {"filled_shells": {"Nd 5d": {"electrons_per_atom": 1.2, "centre_eV": -4.46, "lower_mark_eV": -6.6, "upper_mark_eV": -2.6}, "Fe 3d": {"electrons_per_atom": 6.1, "centre_eV": -3.48, "lower_mark_eV": -6.3, "upper_mark_eV": -0.4}, "W 5d": {"electrons_per_atom": 3.0, "centre_eV": -6.0, "lower_mark_eV": -7.0, "upper_mark_eV": -4.1}, "O 2p": {"electrons_per_atom": 5.0, "centre_eV": -4.06, "lower_mark_eV": -6.5, "upper_mark_eV": -2.2}}, "shares_within_0.3_eV_of_the_valence_band_top_percent": {"Fe 3d": 85, "O 2p": 12, "W 5d": 2, "Nd 5d": 1, "the rest": 1}, "shares_within_0.3_eV_of_the_conduction_band_bottom_percent": {"W 5d": 58, "O 2p": 22, "Fe 3d": 9, "Nd 5d": 4, "the rest": 7}, "shares_of_the_highest_filled_state_percent": {"Fe 3d": 83, "O 2p": 14, "W 5d": 1, "Nd 5d": 1, "the rest": 1}, "shares_of_the_lowest_empty_state_percent": {"W 5d": 58, "O 2p": 18, "Fe 3d": 13, "Nd 5d": 3, "the rest": 8}}, "ground_state": {"method": "r²SCAN+U", "program": "our DFT code", "energy_above_hull_meV_per_atom": 0, "magnetic_order_without_4f_moments": "antiferromagnetic"}, "notes_on_the_results": {"notes": ["The remaining notes are on the crystal's structure and ground state.", "The lowest calculated mixture of competing phases rests on the fitted energy of Fe, with which that metal's compounds are usually off by 0.1 eV for each of its atoms, and seldom by over 0.3. Alloys and other metal-rich compounds of Fe are left out in r²SCAN+U, and one of them might lower the mixture.", "The electrons with a U may settle in several states, and this is the lowest that a search found in this cell."]}, "run_times": {"this_property": ["Our DFT code, r²SCAN+U single point with density of states (40 atoms, 45 k-points, 360-point k-mesh for the density of states, spin-polarised): 8.9 min on 16 vCPUs (AMD EPYC)."]}}